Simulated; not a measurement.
{"formula": "Zr4C2PS", "space_group": "P-6m2", "property": "orbital make-up of the electronic states", "method": {"name": "r²SCAN, with Löwdin's projections of the states", "program": "our DFT code", "known_error": "In our tests on 61 crystals, our DFT code and VASP agreed within 0.05 eV on a centre and 1 point on a share nine times in ten, but another choice of orbitals often changes a share by 10 to 60% of itself, and typically moves a centre by 0.1 eV, or by 0.3 for an early metal's d and 0.7 for a metal's p."}, "notes": ["Our DFT code projects the states on free atoms' orbitals, made orthogonal by Löwdin's method, and our own script averages over energy, so counts and shares are approximate.", "A shell's centre is the mean energy of the middle 80% of its filled states, over all its element's atoms, and its marks are the means around their 10% and 90% points. Its count includes its share of the bonds, so a formally empty shell has one too.", "Energies are from the Fermi level, and states are counted down to −17 eV. A shell may have gaps between its marks, so its centre is a mean and needn't be a level. Weight in a distant band can pull a mark far out, and the centre too.", "Densities of states are of both spins, and are converged to about 5%, except beside narrow peaks and in dips. Those at the Fermi level are averaged over about 0.1 eV, so beside a steep edge they take in its tail.", "The rest of the states lies in shells that aren't named, such as most elements' outer s, or in no orbital, as between the atoms. Most metals' empty p shells aren't projected on, so their neighbours' counts and shares take in part of that weight."], "values": {"filled_shells": {"Zr 4d": {"electrons_per_atom": 2.9, "centre_eV": -3.18, "lower_mark_eV": null, "upper_mark_eV": -0.4}, "C 2p": {"electrons_per_atom": 3.3, "centre_eV": -3.08, "lower_mark_eV": -4.4, "upper_mark_eV": -2.2}, "P 3p": {"electrons_per_atom": 3.8, "centre_eV": -2.83, "lower_mark_eV": -4.7, "upper_mark_eV": -0.8}, "S 3p": {"electrons_per_atom": 4.6, "centre_eV": -4.99, "lower_mark_eV": -6.4, "upper_mark_eV": -3.0}}, "states_at_the_fermi_level_per_eV_per_atom": 0.38, "mean_states_per_eV_per_atom_in_ranges_from_the_fermi_level": {"−1.5 to 0 eV": 0.32, "−0.3 to 0 eV": 0.46, "0 to 0.3 eV": 0.27, "0 to 1.5 eV": 0.27}, "shares_at_the_fermi_level_percent": {"Zr 4d": 83, "C 2p": 5, "P 3p": 4, "S 3p": 2, "the rest": 5}, "states_at_the_fermi_level_per_eV_per_atom_of_its_element": {"Zr 4d": 0.62, "C 2p": 0.079, "P 3p": 0.13, "S 3p": 0.066}}, "structure": {"cell": {"a": 3.445, "c": 12.199}, "sites": [["Zr", "2g", 0, 0, 0.351], ["Zr", "2h", "1/3", "2/3", 0.1458], ["C", "2i", "2/3", "1/3", 0.2514], ["P", "1a", 0, 0, 0], ["S", "1d", "1/3", "2/3", 0.5]], "relaxed_in": "r²SCAN", "starting_structure": "a calculated one from the Open Quantum Materials Database"}, "ground_state": {"method": "r²SCAN", "program": "our DFT code", "energy_above_hull_meV_per_atom": 29, "magnetic_order": "none"}, "notes_on_the_results": {"notes": ["Part of Zr 4d lies far down, among the s bands, which pull its lower mark down to −8.7 eV, so that isn't given as a value.", "Within 1.5 eV of the Fermi level the density of states, per eV and atom and averaged over about 0.1 eV, is highest (0.47) at −0.20 eV. It stays above half of that from −0.97 to +0.18 eV. Within 1.5 eV of the Fermi level it is lowest (0.11) at +0.45 eV."]}, "run_times": {"this_property": ["Our DFT code, r²SCAN single point with density of states (8 atoms, 432 k-points, 2,904-point k-mesh for the density of states): 47 s on 4 vCPUs (AMD EPYC)."]}}